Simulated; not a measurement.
{"formula": "ScPd5Au6", "space_group": "Immm", "property": "plasma frequency and Fermi velocity", "method": {"name": "r²SCAN", "program": "The DFT code and BoltzTraP2 26.3.1", "known_error": "In our tests on 28 metals, its plasma frequencies missed the measured ones by 13% in the median and were mostly too high, most of all in the magnets Fe and FeSn, at 1.7 and 2.6 times the measured."}, "notes": ["BoltzTraP2 interpolated the bands from 1272 irreducible k-points. The sums over the Fermi surface are at 300 K, without spin–orbit coupling. The plasma frequency is Drude's, unscreened. All electrons are taken to have one mean free path λ, which isn't calculated. Correlations that make electrons heavier are left out."], "structure": {"cell": {"a": 4.049, "b": 8.011, "c": 12.17}, "sites": [["Sc", "2a", 0, 0, 0], ["Pd", "2d", 0.5, 0, 0.5], ["Pd", "4i", 0, 0, 0.3309], ["Pd", "4j", 0.5, 0, 0.1583], ["Au", "4h", 0, 0.2421, 0.5], ["Au", "8l", 0, 0.2534, 0.1677]], "relaxed_in": "r²SCAN", "starting_structure": "a calculated one from the Alexandria database"}, "values": {"plasma_frequency_eV": 4.95, "rms_fermi_velocity_1e5_m_per_s": 6.22, "resistivity_times_mean_free_path_1e-16_ohm_m2": 13.2, "lowest_plasma_frequency_eV": 4.84, "highest_plasma_frequency_eV": 5.05, "resistivity_times_mean_free_path_along_best_axis_1e-16_ohm_m2": 13.0, "resistivity_times_mean_free_path_along_worst_axis_1e-16_ohm_m2": 13.4}, "ground_state": {"method": "r²SCAN", "program": "dft", "energy_above_hull_meV_per_atom": 26, "magnetic_order": "none"}, "notes_on_the_results": {"notes": ["The plasma frequency is 5.05 eV along a, 4.95 along c and 4.84 along b, with a root mean square of 4.95. On their own k-mesh, these sums have 0.40 states per eV and atom at the Fermi level.", "The resistivity times λ is 13.0 × 10⁻¹⁶ Ω m² along a, 13.3 along c and 13.4 along b, with a harmonic mean of 13.2."]}, "run_times": {"this_property": ["r²SCAN single point with band energies, 8 runs (12 atoms, 288 k-points): from 14 s (bands at 76 k-points) to 57 s (bands at 636 k-points) on 16 vCPUs, summing to 4.1 min.", "BoltzTraP2, band interpolation and Boltzmann transport, 4 runs (12 atoms, 6 bands): from 5 s (76 irreducible k-points) to 12 s (1,272 irreducible k-points) on 4 vCPUs (AMD EPYC), summing to 31 s.", "Together these used 67 vCPU-minutes."]}}